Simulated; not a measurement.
{"formula": "CdZnSe2", "space_group": "I-42d", "property": "surface energy and band edges", "of": {"face": "(1 0 2)", "termination": "Se, with Cd2Zn2Se2 at 0.12 Å beneath it as cut"}, "method": {"name": "r²SCAN+rVV10 on a slab, with HSE06 for the band edges that are marked so", "program": "dft", "known_error": "In our tests on ten faces, ionisation energies were on average 0.4 eV off in HSE06 and 0.8 in r²SCAN, and up to 1.1 and 1.7 too low (MgO), and seven faces' affinities 0.3 and 0.4 eV off on average, and up to 0.9 and 1.2; the surface energy is untested."}, "notes": ["The cut breaks 4.1 Cd–Se (2.64 Å) and 4.1 Zn–Se (2.45 Å) bonds per nm², for the two new faces together.", "The slab is bare and stoichiometric. A learned potential (PET-OMat) chose its cut and starting positions, from which r²SCAN+rVV10 relaxed it, with its middle held. A reconstruction may have been missed.", "The remaining notes are on the crystal's structure and ground state.", "The gap in r²SCAN+rVV10 is typically 20 to 30% too narrow, by our tests."], "values": {"surface_energy_J_per_m2": 0.51, "ionisation_energy_eV": 5.97, "electron_affinity_eV": 4.62, "ionisation_energy_hse06_eV": 6.28, "electron_affinity_hse06_eV": 4.37, "gap_at_face_eV": 1.36, "tensile_surface_stress_averaged_over_directions_N_per_m": 0.3, "outer_atoms_move_out_from_slab_middle_A": {"Se": 0.18}}, "structure": {"cell": {"a": 5.895, "c": 11.604}, "sites": [["Cd", "4a", 0, 0, 0], ["Zn", "4b", 0, 0, 0.5], ["Se", "8d", 0.278, 0.25, 0.125]], "relaxed_in": "r²SCAN+rVV10", "starting_structure": "a calculated one from the Alexandria database", "slab": {"atoms": 64, "thickness_A": 16.5, "surface_cell": {"a": 5.9, "b": 16.54, "gamma": 90.0}}}, "ground_state": {"method": "r²SCAN+rVV10", "program": "dft", "energy_above_hull_meV_per_atom": 4, "magnetic_order": "none"}, "run_times": {"this_property": ["The learned potential PET-OMat, first guess at the structure, which DFT may not use (8 atoms): 11 s on 4 vCPUs (AMD EPYC).", "The learned potential PET-OMat, screening and relaxations of candidate slabs, 3 runs (at most 128 atoms): from 29 s (1 face) to 5.2 min (13 faces) on 16 vCPUs (AMD EPYC), summing to 6.6 min.", "r²SCAN+rVV10 relaxation in a fixed cell, 6 runs (cell with vacuum): from 23 s (24 atoms, 9 k-points, 4 steps) to 2.5 min (64 atoms, 8 k-points, 7 steps) on 16 vCPUs (AMD EPYC), summing to 6.3 min.", "r²SCAN+rVV10 single point, 5 runs: from 8 s (8 atoms, 54 k-points) to 48 s (16 atoms, 105 k-points) on 4 vCPUs (AMD EPYC), summing to 2.3 min.", "r²SCAN+rVV10 single point, 7 runs (cell with vacuum): from 18 s (40 atoms, 3 k-points) to 1.8 min (64 atoms, 15 k-points) on 16 vCPUs (AMD EPYC), summing to 5.8 min.", "r²SCAN+rVV10 single point with band energies, 3 runs (cell with vacuum): from 53 s (40 atoms, 9 k-points, bands at 20 k-points) to 3.0 min (64 atoms, 15 k-points, bands at 18 k-points) on 16 vCPUs (AMD EPYC), summing to 6.7 min.", "r²SCAN+rVV10 single point with band energies, 2 runs (8 atoms, bands at 1 k-point): 6 s (32 k-points) and 7 s (75 k-points) on 4 vCPUs (AMD EPYC).", "HSE06 single point (8 atoms, 75 k-points): 16 s on 16 vCPUs (AMD EPYC).", "HSE06 single point, 2 runs (cell with vacuum): 4.9 min (24 atoms, 4 k-points) and 83 min (40 atoms, 3 k-points) on 16 vCPUs (AMD EPYC).", "HSE06 single point (48 atoms, 6 k-points, cell with vacuum): 3.0 h on 32 vCPUs (AMD EPYC).", "Together these used 126 vCPU-hours.", "These runs were for 3 cuts of its faces together."]}}